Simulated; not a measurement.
{"formula": "Ag3TaF8", "space_group": "C2/c", "property": "band gap under pressure", "method": {"name": "r²SCAN, from cells of slightly less and more volume with the shape and atoms relaxed, at 0 K", "program": "dft", "known_error": "In our tests of r²SCAN on nine mostly stiff crystals without moments, the gap's dE/d ln V was on average 1.0 eV from the measured one and its dE/dP 7 meV per GPa, though a soft crystal's error per GPa can be many times that."}, "notes": ["The slopes leave out spin–orbit coupling, which can change them.", "The remaining notes are on the crystal's structure and ground state.", "r²SCAN puts Cu's and Ag's filled d levels too high, so such a compound's gap is typically 1 to 2 eV too narrow, and can close."], "structure": {"cell": {"a": 11.876, "b": 5.303, "c": 11.787, "beta": 117.79}, "sites": [["Ag", "4c", 0.25, 0.25, 0], ["Ag", "8f", 0.1394, 0.2176, 0.5912], ["Ta", "4e", 0, 0.3478, 0.25], ["F", "8f", 0.0501, 0.4404, 0.9104], ["F", "8f", 0.0659, 0.1473, 0.1534], ["F", "8f", 0.1501, 0.1544, 0.384], ["F", "8f", 0.1532, 0.4434, 0.7778]], "relaxed_in": "r²SCAN", "starting_structure": "a guess, made by putting other elements into another crystal's structure, and relaxing or resizing it with learned potentials"}, "values": {"gap_slope_with_pressure_meV_per_GPa": -24.7, "gap_slope_with_log_volume_eV": 1.18, "least_direct_gap_slope_with_log_volume_eV": 1.18, "hydrostatic_bulk_modulus_GPa": 47.7}, "ground_state": {"method": "r²SCAN", "program": "dft", "energy_above_hull_meV_per_atom": 0, "band_gap_eV": 2.67, "band_gap_with_spin_orbit_eV": 2.6, "magnetic_order": "none"}, "notes_on_the_results": {"notes": ["With 2% less and more volume (steps of 0.02 in ln V), and the shape and atoms relaxed, the pressure changes by +0.96 and −0.95 GPa, which is a bulk modulus of 47.7 GPa. Each 1% of volume changes a by 0.18%, b by 1.17% and c by 0.00%, and the angles too.", "The r²SCAN gap changes by −22 meV when squeezed and by +25 meV when stretched, so dE/d ln V is 1.18 eV and dE/dP is −24.7 meV per GPa.", "The gap stays direct, so the least direct gap has nearly the same slope."]}, "run_times": {"this_property": ["r²SCAN relaxation in a fixed cell, 7 runs (24 atoms, 128 k-points): from 10 s (1 step) to 60 s (5 steps) on 16 vCPUs, summing to 2.8 min.", "r²SCAN single point with band energies, 3 runs (24 atoms, bands at 40 k-points): from 6 s to 24 s (both of those: 30 k-points) on 16 vCPUs, summing to 37 s.", "Together these used 55 vCPU-minutes."]}}